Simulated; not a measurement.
{"formula": "CuGaCOCl4", "space_group": "P-1", "property": "Seebeck coefficient against doping and temperature", "of": {"carriers": "electrons"}, "method": {"name": "Boltzmann equation at a constant relaxation time, on HSE06's bands with spin–orbit coupling, as our own script fitted them to its levels and r²SCAN's", "program": "The DFT code and BoltzTraP2 26.3.1", "known_error": "In our only tests with gaps over 1 eV in r²SCAN, on three oxides and TiCoSb, whose gaps reach 2.2 eV, it fell short of all 14 measured coefficients, typically by a third."}, "notes": ["BoltzTraP2 interpolated the bands from 178 k-points that symmetry leaves distinct, and misses further points near the edges by about 2 meV.", "Each mass is that of one parabolic band with as many electrons and the same conductivity or Seebeck coefficient.", "The values without an axis are for grains of all orientations side by side. In so low a symmetry the axes are the conductivity's principal ones, which are found anew at each doping and temperature.", "While one sign of carrier conducts, the coefficient depends on how the relaxation time changes with energy, and not on its length. The second set of values has scattering in proportion to the density of states, which in doped crystals missed measurements by more, nearly always falling short, and sometimes had the wrong sign.", "The highest power factor is sought among the dopings of 10¹⁷ to 10²¹ per cm³ that give the coefficient the carriers' own sign, and leave the Fermi level within 0.5 eV of the gap.", "Doping only moves the Fermi level in the static crystal's bands, which is crude at 10²¹ per cm³. Phonon drag and polarons are left out, and whether the crystal can be so doped or so heated isn't calculated.", "The remaining notes are on the crystal's structure and ground state.", "r²SCAN binds monovalent Cu in halides too weakly against divalent Cu and the metal, by 0.3 to 0.5 eV for each Cu atom in our tests against measurement. So it makes the real CuCl, CuBr and CuI unstable, and halides with less Cu too stable.", "r²SCAN+rVV10 puts Cu's and Ag's filled d levels too high, so such a compound's gap is typically 1 to 2 eV too narrow, and can close."], "caution": "The crystal's structure or ground state is in some doubt; see the notes after the results.", "structure": {"cell": {"a": 6.909, "b": 6.66, "c": 8.466, "alpha": 69.74, "beta": 84.82, "gamma": 86.34}, "sites": [["Cu", "2i", 0.2426, 0.0258, 0.2264], ["Ga", "2i", 0.2497, 0.2183, 0.761], ["C", "2i", 0.2639, 0.2937, 0.2271], ["O", "2i", 0.2852, 0.4559, 0.237], ["Cl", "2i", 0.017, 0.1828, 0.6112], ["Cl", "2i", 0.2118, 0.5053, 0.8215], ["Cl", "2i", 0.2561, 0.9245, 0.9883], ["Cl", "2i", 0.4794, 0.7903, 0.3949]], "relaxed_in": "r²SCAN+rVV10", "starting_structure": "a calculated one from the Materials Cloud three-dimensional crystals database, as copied in the data set Massive Atomic Diversity"}, "values": {"net_doping_per_cm3": [1e+18, 1e+19, 1e+20, 1e+21], "seebeck_coefficient_microvolt_per_K": {"300 K": [-602, -405, -218, -72], "600 K": [-695, -497, -301, -117], "900 K": [-736, -538, -340, -147]}, "seebeck_coefficient_with_scattering_by_density_of_states_microvolt_per_K": {"300 K": [-524, -328, -144, -45], "600 K": [-628, -430, -237, -77], "900 K": [-683, -485, -289, -104]}, "seebeck_coefficient_by_axis_microvolt_per_K": {"best conducting": {"300 K": [-603, -406, -221, -77], "600 K": [-698, -500, -305, -119], "900 K": [-738, -539, -341, -146]}, "second": {"300 K": [-602, -405, -217, -54], "600 K": [-684, -486, -289, -104], "900 K": [-726, -528, -330, -139]}, "third": {"300 K": [-590, -393, -206, -91], "600 K": [-702, -504, -310, -140], "900 K": [-755, -557, -360, -171]}}, "conductivity_over_relaxation_time_1e18_per_ohm_m_s": {"300 K": [0.018, 0.18, 1.8, 15], "600 K": [0.015, 0.15, 1.5, 12], "900 K": [0.012, 0.12, 1.2, 9.9]}, "conductivity_over_relaxation_time_by_axis_1e18_per_ohm_m_s": {"best conducting": {"300 K": [0.035, 0.35, 3.4, 29], "600 K": [0.029, 0.29, 2.9, 25], "900 K": [0.023, 0.23, 2.3, 20]}, "second": {"300 K": [0.016, 0.16, 1.6, 11], "600 K": [0.012, 0.12, 1.2, 9.3], "900 K": [0.0093, 0.092, 0.9, 7.3]}, "third": {"300 K": [0.0044, 0.044, 0.42, 3.1], "600 K": [0.0035, 0.035, 0.34, 3.0], "900 K": [0.0029, 0.029, 0.29, 2.6]}}, "fermi_level_above_the_conduction_band_bottom_eV": {"300 K": [-0.11, -0.05, 0.02, 0.13], "600 K": [-0.29, -0.17, -0.05, 0.11], "900 K": [-0.5, -0.32, -0.13, 0.07]}, "conductivity_mass_in_electron_masses": {"300 K": [1.5, 1.5, 1.6, 1.9], "600 K": [1.9, 1.9, 1.9, 2.3], "900 K": [2.4, 2.4, 2.4, 2.8]}, "seebeck_mass_in_electron_masses": {"300 K": [2.3, 2.3, 2.4, 2.5], "600 K": [2.4, 2.4, 2.4, 2.2], "900 K": [2.2, 2.2, 2.2, 2.0]}, "highest_power_factor_over_relaxation_time_1e10_W_per_m_K2_s": {"300 K": 11, "600 K": 20, "900 K": 23}, "doping_at_that_power_factor_per_cm3": {"300 K": 3e+20, "600 K": 5e+20, "900 K": 6e+20}, "seebeck_coefficient_at_that_power_factor_microvolt_per_K": {"300 K": -136, "600 K": -173, "900 K": -188}, "gap_of_these_bands_eV": 5.09}, "ground_state": {"method": "r²SCAN+rVV10", "program": "dft", "energy_above_hull_meV_per_atom": 75, "magnetic_order": "none"}, "notes_on_the_results": {"notes": ["The bands are r²SCAN's, corrected by a fit to HSE06's own levels at 37 k-points. Near the edges the fit misses a point that is left out of it by about 4 meV, on average.", "The bands have a gap of 5.09 eV, against a gap of 3.76 eV in r²SCAN with spin–orbit coupling.", "Within 0.3 eV of their bottom, the conduction bands have minima at Γ (one valley).", "The remaining notes are on the crystal's structure and ground state.", "The crystal's relaxation moved far from the starting structure."]}, "run_times": {"this_property": ["r²SCAN single point (16 atoms, 32 k-points): 17 s on 4 vCPUs (AMD EPYC).", "r²SCAN single point (16 atoms, 120 k-points): 14 s on 16 vCPUs (AMD EPYC).", "r²SCAN single point with band energies, 2 runs (16 atoms, 32 k-points): 11 s (bands at 45 k-points) and 19 s (bands at 105 k-points) on 16 vCPUs (AMD EPYC).", "r²SCAN+SOC single point with band energies, 5 runs (16 atoms, 32 k-points): from 13 s (bands at 4 k-points) to 52 s (bands at 79 k-points) on 16 vCPUs, summing to 2.5 min.", "Gaussian-process model of a hybrid's correction to the bands, 3 runs: 2 s each on 4 vCPUs (AMD EPYC), summing to 6 s.", "HSE06+SOC single point with band energies, 2 runs (16 atoms, 12 k-points, light settings): 78 s (bands at 12 k-points) and 97 s (bands at 18 k-points) on 16 vCPUs (AMD EPYC).", "BoltzTraP2, band interpolation and Boltzmann transport (16 atoms, 16 bands, 178 irreducible k-points): 5 s on 4 vCPUs (AMD EPYC).", "BoltzTraP2, band interpolation and search for valleys (16 atoms, 16 bands, 178 irreducible k-points): 2 s on 4 vCPUs (AMD EPYC).", "Together these used 1.7 vCPU-hours."]}}